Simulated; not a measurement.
{"series": "Scattering at NiSi2(111), ending in Si that lies 0.78 Å above the next layer, of Ni, with an ordered layer", "what_changes": "the layer", "about": "These values are gathered from the members' own records, and the series may have further members that aren't given here. A pair of members is compared in the methods that have both. The methods disagree on it if two put it in opposite orders, each by more than any stated margin, and it's otherwise too close to tell if one is within that margin. Signs are counted likewise. A percentage is null where the mean size is within the margin. Agreement between methods doesn't show that they're right.", "quantities": [{"quantity": "drift_lost", "methods_and_checks": [{"for": ["flat and bare"], "about": "Plane-wave PAW DFT in the DFT code gave the probabilities with which the face reflects each Bloch state at the Fermi level of a half-infinite crystal into each other one. Boltzmann's equation then gave what that costs a current along the face, with the crystal's own band velocities and one mean free path for all states. Nothing is fitted. Each face is flat, and was relaxed in r²SCAN in its smallest repeat. All methods share those structures. Faces and their endings were chosen by their geometry, and not by their energies. drift_lost is 0 for a face that keeps every electron's velocity along it, and 1 for a diffuse one, and it passes 1 where electrons are turned back. One minus it is the specularity that gives a thick film the same resistivity under Fuchs' boundary condition on this crystal's own Fermi surface. That isn't the one that the free-electron formula would fit, nor the share that keeps its wavevector. The added resistivity times the thickness is for one such face on a film that is much thicker than the mean free path, and doesn't depend on that path. Both are means over the current's directions in the face, unless one is named. A point defect's cross-section is the rise in drift_lost over the flat bare face's, times the area for each defect. The atoms are frozen. Left out are roughness on scales beyond the cell, any conduction by surface states or by a covering layer itself, collisions while an electron lingers at the face, and a thin film's own quantised bands. This method missed its lab check. The main method differed from 14 measured rises in resistivity of thin single-crystal films, of 6 elemental metals, by a factor of 1.8 on average (all too low), with a guessed roughness or cover and the other face diffuse. In the one magnet it was over fourfold too low. It differed from 12 measured effects of covering or roughening a face by a factor of 2.0 on average, and on differences between one metal's covers did hardly better than predicting none. Nearly all of those measurements are from one laboratory. No compound has a firm check. Earlier calculations of scattering at faces missed too. For adsorbates in eight small cells, a cutoff of 570 eV, a thicker slab and a denser self-consistent mesh each moved drift_lost by at most 1.5%, four times the summed k-points by at most 3% (but one bare face's by 7%), and a deeper and finer relaxation by at most 6%. Cells 1.5 times as wide moved it by at most 3% for four rough faces and by +13% for an oxidised one, and raised four lone adsorbates' cross-sections by 0 to 23%. A smearing of 0.2 eV can itself change a face's reflections. Quantum wave packets, in tight-binding models fitted to DFT, were run on wide unrelaxed films 4 to 10 nm thick, with a lifetime of 15 fs. Their rise over the bulk's resistivity was the following multiple of this model's for the same finite film: 1.07 to 1.4 for rough Cu(111) and Cu(100), 1.4 to 1.6 for rough Rh(111), 1.6 to 2.4 for rough Mo(100), 0.8 to 0.9 for flat Cu(111), 1.2 to 1.3 for flat Rh(111), and 1.6 to 1.9 for flat Mo(100). On flat Cu(100) they gave a rise of 2 to 4%, where this model gives under 0.5%."}, {"for": ["an ordered layer of H, with one on each of the face's smallest repeats", "an ordered layer of O, with one on each of the face's smallest repeats"], "about": "Plane-wave PAW DFT in the DFT code gave the probabilities with which the face reflects each Bloch state at the Fermi level of a half-infinite crystal into each other one. Boltzmann's equation then gave what that costs a current along the face, with the crystal's own band velocities and one mean free path for all states. Nothing is fitted. Structures were relaxed in r²SCAN (with rVV10 under a sheet), in cells about 1 nm wide, but for steps and ordered layers. A learned potential first relaxed any defects and roughness, and annealed or melted any cover that was laid at random, which may have ordered. All methods share those structures. Faces and their endings were chosen by their geometry, and not by their energies. drift_lost is 0 for a face that keeps every electron's velocity along it, and 1 for a diffuse one, and it passes 1 where electrons are turned back. One minus it is the specularity that gives a thick film the same resistivity under Fuchs' boundary condition on this crystal's own Fermi surface. That isn't the one that the free-electron formula would fit, nor the share that keeps its wavevector. The added resistivity times the thickness is for one such face on a film that is much thicker than the mean free path, and doesn't depend on that path. Both are means over the current's directions in the face, unless one is named. A point defect's cross-section is the rise in drift_lost over the flat bare face's, times the area for each defect. The atoms are frozen. Left out are roughness on scales beyond the cell, any conduction by surface states or by a covering layer itself, collisions while an electron lingers at the face, and a thin film's own quantised bands. This method missed its lab check. The main method differed from 14 measured rises in resistivity of thin single-crystal films, of 6 elemental metals, by a factor of 1.8 on average (all too low), with a guessed roughness or cover and the other face diffuse. In the one magnet it was over fourfold too low. It differed from 12 measured effects of covering or roughening a face by a factor of 2.0 on average, and on differences between one metal's covers did hardly better than predicting none. Nearly all of those measurements are from one laboratory. No compound has a firm check. Earlier calculations of scattering at faces missed too. For adsorbates in eight small cells, a cutoff of 570 eV, a thicker slab and a denser self-consistent mesh each moved drift_lost by at most 1.5%, four times the summed k-points by at most 3% (but one bare face's by 7%), and a deeper and finer relaxation by at most 6%. Cells 1.5 times as wide moved it by at most 3% for four rough faces and by +13% for an oxidised one, and raised four lone adsorbates' cross-sections by 0 to 23%. A smearing of 0.2 eV can itself change a face's reflections. Quantum wave packets, in tight-binding models fitted to DFT, were run on wide unrelaxed films 4 to 10 nm thick, with a lifetime of 15 fs. Their rise over the bulk's resistivity was the following multiple of this model's for the same finite film: 1.07 to 1.4 for rough Cu(111) and Cu(100), 1.4 to 1.6 for rough Rh(111), 1.6 to 2.4 for rough Mo(100), 0.8 to 0.9 for flat Cu(111), 1.2 to 1.3 for flat Rh(111), and 1.6 to 1.9 for flat Mo(100). On flat Cu(100) they gave a rise of 2 to 4%, where this model gives under 0.5%."}], "members": [{"member": "flat and bare", "r²SCAN": 0.495, "PBEsol": 0.497, "LAK": 0.506}, {"member": "an ordered layer of H, with one on each of the face's smallest repeats", "note": "It has one in each 12.6 Å². The layer's amount and order were imposed, and its stability wasn't tested. The layer was given the face's own period, so it can change no wavevector along it, as one with a moiré or with disorder could.", "r²SCAN": 0.499, "PBEsol": 0.503, "LAK": 0.507}, {"member": "an ordered layer of O, with one on each of the face's smallest repeats", "note": "It has one in each 12.6 Å². The layer's amount and order were imposed, and its stability wasn't tested. The layer was given the face's own period, so it can change no wavevector along it, as one with a moiré or with disorder could.", "r²SCAN": 0.527, "PBEsol": 0.539, "LAK": 0.532}], "agreement": {"margin": 0.02, "all methods": {"on_each_member's_sign": {"agree": 3, "disagree": 0}, "on_each_pair's_order": {"agree": 2, "disagree": 0, "too_close_to_tell": 1}}, "PBEsol against r²SCAN": {"on_each_member's_sign": {"agree": 3, "disagree": 0}, "on_each_pair's_order": {"agree": 2, "disagree": 0, "too_close_to_tell": 1}, "mean_difference": 0.006, "mean_absolute_difference_as_percent_of_the_mean_size": 1.2, "mean_absolute_difference_in_changes_between_members_as_percent_of_their_mean_size": 31.2}, "LAK against r²SCAN": {"on_each_member's_sign": {"agree": 3, "disagree": 0}, "on_each_pair's_order": {"agree": 2, "disagree": 0, "too_close_to_tell": 1}, "mean_difference": 0.008, "mean_absolute_difference_as_percent_of_the_mean_size": 1.6, "mean_absolute_difference_in_changes_between_members_as_percent_of_their_mean_size": 18.8}}}]}